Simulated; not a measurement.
{"formula": "Y2Au3Zn6", "space_group": "P-62m", "property": "orbital make-up of the electronic states", "method": {"name": "r²SCAN, with Löwdin's projections of the states", "program": "our DFT code", "known_error": "In our tests on 61 crystals, our DFT code and VASP agreed within 0.05 eV on a centre and 1 point on a share nine times in ten, but another choice of orbitals often changes a share by 10 to 60% of itself, and typically moves a centre by 0.1 eV, or by 0.3 for an early metal's d and 0.7 for a metal's p."}, "notes": ["Our DFT code projects the states on free atoms' orbitals, made orthogonal by Löwdin's method, and our own script averages over energy, so counts and shares are approximate.", "A shell's centre is the mean energy of the middle 80% of its filled states, over all its element's atoms, and its marks are the means around their 10% and 90% points. Its count includes its share of the bonds, so a formally empty shell has one too.", "In our tests against measurement (in arXiv:1505.05245 and arXiv:2007.11150), r²SCAN put the d states of Zn and Cd 1.6 to 3.2 eV too high.", "Energies are from the Fermi level, and states are counted down to −12 eV, or −17 for Y 4d and Zn 3d. A shell may have gaps between its marks, so its centre is a mean and needn't be a level. Weight in a distant band can pull a mark far out, and the centre too.", "Densities of states are of both spins, and are converged to about 5%, except beside narrow peaks and in dips. Those at the Fermi level are averaged over about 0.1 eV, so beside a steep edge they take in its tail.", "The d shell of Y is wide enough to take in part of the neighbours' states, so its weight in the filled states and at the Fermi level can be too high.", "These states are calculated without spin–orbit coupling, which would split Au 5d."], "caution": "Some of these results are doubtful; see the notes after them.", "structure": {"cell": {"a": 7.607, "c": 4.11}, "sites": [["Y", "2c", "1/3", "2/3", 0], ["Au", "3g", 0.3989, 0, 0.5], ["Zn", "3f", 0.191, 0, 0], ["Zn", "3g", 0.733, 0, 0.5]], "relaxed_in": "r²SCAN", "starting_structure": "a calculated one from the Alexandria database"}, "values": {"filled_shells": {"Y 4d": {"electrons_per_atom": 2.3, "centre_eV": -2.58, "lower_mark_eV": -6.4, "upper_mark_eV": -0.2}, "Au 5d": {"electrons_per_atom": 9.7, "centre_eV": -5.2, "lower_mark_eV": -6.7, "upper_mark_eV": -4.3}, "Zn 3d": {"electrons_per_atom": 10.0, "centre_eV": -7.55, "lower_mark_eV": -8.1, "upper_mark_eV": -6.7}}, "states_at_the_fermi_level_per_eV_per_atom": 0.5, "mean_states_per_eV_per_atom_in_ranges_from_the_fermi_level": {"−1.5 to 0 eV": 0.4, "−0.3 to 0 eV": 0.51, "0 to 0.3 eV": 0.51, "0 to 1.5 eV": 0.47}, "shares_at_the_fermi_level_percent": {"Y 4d": 39, "Au 5d": 4, "Zn 3d": 1, "the rest": 56}, "states_at_the_fermi_level_per_eV_per_atom_of_its_element": {"Y 4d": 1.09, "Au 5d": 0.077, "Zn 3d": 0.008}}, "ground_state": {"method": "r²SCAN", "program": "our DFT code", "energy_above_hull_meV_per_atom": 61, "magnetic_order": "none"}, "notes_on_the_results": {"notes": ["Within 1.5 eV of the Fermi level the density of states, per eV and atom and averaged over about 0.1 eV, is highest (0.61) at +1.25 eV. Within 1.5 eV of the Fermi level it is lowest (0.30) at −1.00 eV.", "The rest of the states lies in shells that aren't named, such as most elements' outer s, or in no orbital, as between the atoms. At the Fermi level it is so large that the named shells are a poor description. Most metals' empty p shells aren't projected on, so their neighbours' counts and shares take in part of that weight."]}, "run_times": {"this_property": ["Our DFT code, r²SCAN single point with density of states (11 atoms, 324 k-points, 1,600-point k-mesh for the density of states): 19 s on 16 vCPUs (AMD EPYC)."]}}